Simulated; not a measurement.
{"formula": "LaTeF", "space_group": "P-6m2", "property": "large polarons", "method": {"name": "r²SCAN, by Fröhlich's model and Feynman's solution of it, from the band masses, the Born charges and the vibrations at Γ", "program": "dft", "known_error": "In our tests on six simple semiconductors and halides, the electrons' coupling lay within 20% of the value that follows from measurements in five (listed by Devreese, arXiv:cond-mat/0004497) and was half of it in CuCl (whose measured phonon we took from memory), and holes, edges of d or f bands and compounds of Pb, Bi or Po weren't tested."}, "notes": ["Spin–orbit coupling is left out. Where an edge is made of the levels of Te, other than s levels, it can change that carrier's mass severalfold, and the other values change with the mass.", "Masses are in electron masses, at the polar phonons' energy from each band edge, and α is the Fröhlich coupling. The model leaves out short-range forces, which can trap a carrier whatever its α.", "The remaining notes are on the crystal's structure and ground state.", "With spin–orbit coupling a gap in r²SCAN is usually too narrow, so it needn't be nearer the real one than the gap without."], "caution": "Some of these results are doubtful; see the notes after them.", "structure": {"cell": {"a": 4.307, "c": 4.554}, "sites": [["La", "1a", 0, 0, 0], ["Te", "1d", "1/3", "2/3", 0.5], ["F", "1e", "2/3", "1/3", 0]], "relaxed_in": "r²SCAN", "starting_structure": "a calculated one from the Alexandria database"}, "values": {"electron_frohlich_coupling": 1.05, "electron_polaron_binding_meV": 30, "electron_polaron_mass_m_e": 0.37, "hole_frohlich_coupling": 1.59, "hole_polaron_binding_meV": 46, "hole_polaron_mass_m_e": 1.2, "mean_longitudinal_polar_phonon_meV": 28}, "ground_state": {"method": "r²SCAN", "program": "dft", "energy_above_hull_meV_per_atom": 0, "magnetic_order": "none"}, "notes_on_the_results": {"notes": ["ε∞ is 7.06 and ε₀ is 17.6, and 1/ε∞ − 1/ε₀, as a mean over directions, is 0.0846. The longitudinal polar modes that screen most lie between 18 and 39 meV.", "Electrons, at Γ: the conductivity mass is 0.31, and α uses ⟨√m⟩² = 0.31. Summed over the polar modes, α is 1.05, and with a mean phonon of 28 meV the length √(ħ/2mω) is 21.0 Å. The polaron is bound by 29.8 meV, and its mass is 0.37.", "Holes, at Γ: the conductivity mass is 0.90, and α uses ⟨√m⟩² = 0.71, over 2 bands. Summed over the polar modes, α is 1.59, and with a mean phonon of 28 meV the length √(ħ/2mω) is 13.8 Å. The polaron is bound by 45.6 meV, and its mass is 1.2. The bands' mixing, which is left out, would make the polaron heavier. By direction and band, the masses run from about 0.18 to 1.5 or more, so one mass stands for them only roughly.", "With so narrow a calculated gap, ε∞ and a light band's mass can be far off, and the polarons' values with them.", "The remaining notes are on the crystal's structure and ground state.", "At its size, the gap in r²SCAN is typically 20 to 40% too narrow, by our tests, and can be under half the real one."]}, "run_times": {"this_property": ["r²SCAN DFPT Γ-point phonons, permittivity and Born charges with their ground state (3 atoms, 7×7×7 k-mesh, 11×11×11 k-mesh for the density and further k-points of its own for the field's response): 23 s on 4 vCPUs (AMD EPYC).", "r²SCAN single point with band energies (3 atoms, 135 k-points, bands at 42 k-points): 3 s on 4 vCPUs (AMD EPYC).", "Together these used 1.7 vCPU-minutes."]}}